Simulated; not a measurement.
{"capacitor": "A film of polar (Pca2₁) Hf₀.₅Zr₀.₅O₂ (001), 8 cation planes thick, at the polar bulk's lattice, between O-ended IrO₂(100) electrodes, with 1 O removed for each outermost cation at the top face", "model": "It's a periodic stack at 0 K, which starts as one domain with abrupt, coherent interfaces, though the search may move their outermost anions. One slab of the electrode joins the film's top to the next image's bottom, which shorts the capacitor. The cell's area is 79.2 Å², each plane has 6 of the film's cations, and the electrodes are strained onto it. The alloy is one ordered arrangement, with the same composition in every layer, so its gap can differ from a random alloy's. Unless a change is named, the film starts stoichiometric, with each face ending in half of a plane of O, one for each outermost cation. Polarisation is counted from the cubic fluorite's, with every O kept between its two planes of cations.", "method": "Plane-wave PAW DFT in VASP 6.6.1 at 520 eV, with 2 irreducible k-points, Gaussian smearing of 0.15 eV and no spin. For each face the learned potential PET-MAD proposed structures, from a basin-hopping search of the registry and the outermost atoms' places, at one orientation of the electrode. Where it found several low ones, they were ranked by three DFT steps each, in a film of 6 cation planes whose middle was held as in the bulk. The whole stack's atoms and its third cell vector were then relaxed in r²SCAN+rVV10, with PET-MAD proposing the steps. Every other method is a single point on that structure. A barrier is the distance from the Fermi level to the film's band edge, extrapolated to its outermost cations along the straight line of the electrostatic potential at its middle's atoms, whose slope is the field. In a polar (001) fluorite that line is fitted with a tail from each face, which falls to 31% a plane, so its field is the one that the middle would have without the faces' distortions. r²SCAN+rVV10's edges are those of a crystal that repeats the film's middle, on a Γ-centred mesh and without spin–orbit coupling. Each other method's edges are those, moved by its difference from r²SCAN+rVV10 in the bulk. r²SCAN+rVV10, PBEsol, LDA and RPBE, whose gaps are too small, are each self-consistent in the whole stack, as is TASK, whose gap is wider. The values with HSE06's edges keep r²SCAN+rVV10's potential and Fermi level in the stack. The polarisation is the Berry phase of the crystal that repeats the middle, and the displacement field adds the electrons' response to the film's field, by PBEsol's optical permittivity. A layer's offset is null where it lacks a fifth or more of the bulk's anions. A contact is a pair within 1.2 times the sum of its covalent radii, and isn't a bond where anions lie between two metals.", "known_errors": "These ideal interfaces miss our marks against measured ones, which are rough, oxidised and full of defects. Our 52 barriers with HSE06's edges are a mean of 0.6 eV (28%) off, counting three that we couldn't calculate as wholly wrong, and their changes between electrodes 0.47 eV (94%), with 71% of signs right. In GaN the Fermi level always came out too near the valence band, by up to 1.2 eV. In our own tests, HSE06 in the whole stack differed from its edges alone by a mean of 0.15 eV, and by up to 0.7 (25%). An electrode twice as thick moved two stacks' barriers by up to 0.07 eV (3%), and Quantum ESPRESSO matched VASP's PBEsol barriers to a mean of 0.01 eV (under 1%). The barriers' changes on switching also miss our mark. Eight are a mean of 0.7 eV (130%) from measured ones, which is worse than guessing no change. SrRuO₃'s screening length on BaTiO₃ is 2.1 and 3.4 times two measured ones. An electrode twice as thick moved two stacks' changes by 0.05 eV (14 and 10%). These energies have no measured values to be checked against. Faces of nearly the same energy can have very different barriers, and the search can miss a lower one. Between HfO₂, Hf₀.₅Zr₀.₅O₂ and ZrO₂ on one electrode, beyond the usual shift between those films, 30% of the barriers differed by over 0.25 eV (14% of their mean), and the worst by 2.5 eV, which can reverse the change on switching. So such a difference may come from the face that was found, and not from the film or electrode.", "numerical_checks": {"polarised_upwards": "The relaxation took 14 DFT points, and left a largest force of 0.028 eV/Å. With the faces' tails fitted, r²SCAN+rVV10's voltage across the film, as the top's barrier less the bottom's, is -1.95 V, where a plain line gives -1.95. A single point with spin ended with moments of up to 0.46 µB, on Ir, and an energy 0.044 eV a cell lower. A finer k-mesh moves PBEsol's barriers by up to 0.018 eV (0.4% of its gap), and the voltage across the film from -1.735 to -1.717 V (by 1%). Spin moves r²SCAN+rVV10's barriers by up to 0.018 eV (0.4% of its gap), and the voltage across the film from -1.947 to -1.937 V (by 0%).", "polarised_downwards": "The relaxation took 13 DFT points, and left a largest force of 0.019 eV/Å. With the faces' tails fitted, r²SCAN+rVV10's voltage across the film, as the top's barrier less the bottom's, is 0.88 V, where a plain line gives 0.86. A single point with spin, repeated with a tighter tolerance as it hadn't settled, ended with moments of up to 0.45 µB, on Ir, and an energy 0.085 eV a cell lower. A finer k-mesh moves PBEsol's barriers by up to 0.006 eV (0.2% of its gap), and the voltage across the film from 0.871 to 0.876 V (by 1%). Spin moves r²SCAN+rVV10's barriers by up to 0.014 eV (0.3% of its gap), and the voltage across the film from 0.884 to 0.882 V (by 0%)."}, "doubts": ["Some of these results are doubtful; see the notes after them."], "the_film's_bulk": {"lattice": "stress-free", "atoms_in_its_cell": 12, "that_cell's_r²SCAN+rVV10_edges_A": [5.245, 5.035, 5.057], "angles_deg": [90.0, 90.0, 90.0], "gaps_eV": {"r²SCAN+rVV10": 4.59, "PBEsol": 4.03, "LDA": 3.97, "RPBE": 4.14, "TASK": 5.33, "HSE06": 5.75}, "the_polar_phase's_r²SCAN+rVV10_polarisation_across_the_film_uC_per_cm2": 54.7, "its_PBEsol_optical_permittivity": 5.22}, "the_electrodes": {"crystal": "rutile IrO₂", "face": "O-ended IrO₂(100)", "r²SCAN+rVV10_bulk_a_b_c_A": [4.493, 4.493, 3.176], "principal_strains_to_fit_the_film_percent": [-2.9, -4.7], "atomic_planes": 15, "atoms_in_its_first_plane": {"O": 6}}, "what_the_change_does": {"about": "These are against the same capacitor with no change. The changed face was searched afresh, so they include any change in its reconstruction or registry, which can outweigh a small change's own effect. The O goes to O₂ at 0 K, with no zero-point energy or correction of the molecule's binding.", "without_the_change": "It stays polar, with 58% of the bulk's polarisation across its middle, though at a face it became distorted.", "polarised_upwards": {"outcome": "Its middle stays polar on the whole, but some of its inner layers became tetragonal or distorted.", "shift_of_the_top's_electron_barrier_eV": {"r²SCAN+rVV10": -0.13, "PBEsol": -0.06, "LDA": -0.07, "RPBE": -0.07, "TASK": -0.2, "the_methods_agree_in_sign": "yes"}, "energy_of_the_change_eV_for_each_atom_removed": {"r²SCAN+rVV10": 3.67, "PBEsol": 3.46, "LDA": 3.89, "RPBE": 2.95, "the_methods_agree_in_sign": "yes", "PBEsol_on_a_finer_k-mesh": 3.46, "r²SCAN+rVV10_with_spin": 3.68}}, "polarised_downwards": {"outcome": "It stays polar, with 83% of the bulk's polarisation across its middle.", "shift_of_the_top's_electron_barrier_eV": {"r²SCAN+rVV10": -1.22, "PBEsol": -1.07, "LDA": -1.07, "RPBE": -1.09, "TASK": -1.37, "the_methods_agree_in_sign": "yes"}, "energy_of_the_change_eV_for_each_atom_removed": {"r²SCAN+rVV10": 3.13, "PBEsol": 3.0, "LDA": 3.43, "RPBE": 2.42, "the_methods_agree_in_sign": "yes", "PBEsol_on_a_finer_k-mesh": 3.0, "r²SCAN+rVV10_with_spin": 3.13}}}, "polarised_upwards": {"outcome": "Its middle stays polar on the whole, but some of its inner layers became tetragonal or distorted.", "between_the_outermost_cation_planes_A": 17.71, "barriers_at_the_bottom_and_top_eV": {"HSE06's edges on r²SCAN+rVV10's line-up": {"for_electrons": [4.04, 2.09], "for_holes": [1.73, 3.67]}, "r²SCAN+rVV10": {"for_electrons": [3.61, 1.67], "for_holes": [0.99, 2.94]}, "PBEsol": {"for_electrons": [3.1, 1.37], "for_holes": [0.94, 2.67]}, "LDA": {"for_electrons": [3.06, 1.31], "for_holes": [0.93, 2.67]}, "RPBE": {"for_electrons": [3.21, 1.46], "for_holes": [0.94, 2.7]}, "TASK": {"for_electrons": [4.2, 2.05], "for_holes": [1.14, 3.29]}, "PBEsol_on_a_finer_k-mesh": {"for_electrons": [3.09, 1.37], "for_holes": [0.95, 2.67]}, "r²SCAN+rVV10_with_spin": {"for_electrons": [3.6, 1.66], "for_holes": [1.01, 2.95]}}, "upward_field_in_the_film_MV_per_cm": {"r²SCAN+rVV10": -11.0, "PBEsol": -9.8, "LDA": -9.8, "RPBE": -9.9, "TASK": -12.1}, "r²SCAN+rVV10_in_the_middle": {"upward_polarisation_of_its_structure_at_no_field_uC_per_cm2": 27.5, "upward_displacement_field_uC_per_cm2": 22.4, "strain_across_the_film_percent": 0.6}, "r²SCAN+rVV10_cation_planes_from_the_bottom": {"height_A": [0.0, 2.46, 5.07, 7.61, 10.16, 12.71, 15.26, 17.71], "cations'_offset_above_their_layer's_anions_A": [null, 0.07, 0.15, 0.16, 0.16, 0.16, 0.14, null], "that_offset_in_the_bulk_A": [0.29, 0.29, 0.29, 0.29, 0.29, 0.29, 0.29, 0.29], "states_at_the_Fermi_level_per_eV_and_cation": [0.046, 0.0029, 0.00032, 2.4e-05, 2e-05, 0.00026, 0.0039, 0.076], "nearest_phase_of_each_pair_of_neighbouring_layers": ["tetragonal", "distorted", "polar upwards", "polar upwards", "polar upwards", "polar upwards, but distorted", "distorted"], "cations'_mean_Bader_charge_e": [2.65, 2.67, 2.68, 2.67, 2.67, 2.67, 2.66, 2.42]}, "r²SCAN+rVV10_interfaces": {"bottom": {"outermost_cations_to_the_electrode's_first_plane_A": 1.7, "that_plane's_buckling_A": 0.35, "outermost_non-metals'_heights_beyond_those_cations_A": {"O": [1.03, 1.13, 1.14, 1.2, 1.2, 1.48]}, "contacts_from_the_film_to_the_electrode": [{"pair": "O–Ir", "per_nm2": 7.6, "shortest_and_mean_A": [1.88, 1.96]}, {"pair": "Zr–O", "per_nm2": 5.0, "shortest_and_mean_A": [2.12, 2.36]}, {"pair": "Hf–O", "per_nm2": 6.3, "shortest_and_mean_A": [2.13, 2.36]}, {"pair": "Zr–Ir", "per_nm2": 7.6, "shortest_and_mean_A": [2.88, 3.37]}, {"pair": "Hf–Ir", "per_nm2": 6.3, "shortest_and_mean_A": [3.04, 3.21]}], "the_film_is_reconstructed_here": "Its atoms under the outermost cations lie up to 1.0 Å from the bulk's sites.", "Bader_charge_of_the_electrode's_nearer_half_e_per_nm2": -0.89, "outermost_non-metals'_mean_Bader_charges_e": {"O": -1.09}, "search": "PET-MAD relaxed 192 structures, and DFT tried 4. In J/m² over the chosen one they had 0.00, 0.00, 0.02, 0.09 in r²SCAN+rVV10, roughly, and 0.00, 0.00, 0.01, 0.06 on PET-MAD."}, "top": {"outermost_cations_to_the_electrode's_first_plane_A": 1.04, "that_plane's_buckling_A": 0.52, "contacts_from_the_film_to_the_electrode": [{"pair": "Hf–O", "per_nm2": 6.3, "shortest_and_mean_A": [2.03, 2.09]}, {"pair": "Zr–O", "per_nm2": 8.8, "shortest_and_mean_A": [2.04, 2.2]}, {"pair": "Zr–Ir", "per_nm2": 8.8, "shortest_and_mean_A": [2.55, 2.92]}, {"pair": "Hf–Ir", "per_nm2": 8.8, "shortest_and_mean_A": [2.76, 3.02]}], "the_film_is_reconstructed_here": "Its atoms under the outermost cations lie up to 0.9 Å from the bulk's sites.", "Bader_charge_of_the_electrode's_nearer_half_e_per_nm2": -8.99, "search": "PET-MAD relaxed 192 structures, and DFT tried 4. In J/m² over the chosen one they had 0.00, 0.11, 0.10, 0.24 in r²SCAN+rVV10, roughly, and 0.00, 0.04, 0.05, 0.13 on PET-MAD."}}, "r²SCAN+rVV10_structure": {"formula": "O150Hf24Zr24Ir30", "cell_A": [[5.245, 0.0, 0.0], [0.005, 15.105, 0.0], [-0.591, -4.247, 32.049]], "only_these_atoms_are_printed": "those from 0.7 Å inside the outermost cations' planes to 3.7 Å outside", "atoms_x_y_z_A": "O 0.98 12.52 -3.68; O 4.39 7.52 -3.62; O 0.88 4.97 -3.56; O 2.67 2.44 -3.52; O 4.53 15.03 -3.51; Ir 1.16 10.77 -2.81; Ir 2.80 8.29 -2.78; Ir 4.56 5.79 -2.70; Ir 1.07 3.22 -2.65; Ir 4.74 13.26 -2.65; Ir 2.93 0.70 -2.63; O 1.19 9.07 -1.82; O 2.91 6.53 -1.80; O 4.88 11.44 -1.78; O 4.69 4.03 -1.73; O 1.38 1.48 -1.60; O 2.28 11.48 -1.48; O 3.33 14.14 -1.47; O 0.24 6.51 -1.20; O 3.79 8.98 -1.20; O 0.68 13.81 -1.14; O 3.95 1.47 -1.13; O 1.89 4.05 -1.03; Hf 5.15 10.06 -0.10; Zr 2.40 12.77 -0.05; Hf 5.01 0.09 -0.01; Zr 2.87 7.61 0.02; Hf 0.28 4.88 0.04; Zr 2.53 2.44 0.10; Hf 4.71 7.47 17.44; Zr 2.65 4.93 17.58; Hf 4.94 12.31 17.65; Hf 5.20 2.58 17.68; Zr 2.23 0.05 17.81; Zr 2.03 9.60 18.12; O 4.34 5.75 18.46; O 3.86 10.82 18.68; O 0.25 0.79 18.71; O 3.43 3.16 18.73; O 2.03 13.47 18.93; O 0.64 8.19 18.98; Ir 3.64 1.32 19.69; Ir 2.17 11.61 19.69; Ir 0.27 14.03 19.72; Ir 4.07 8.97 19.72; Ir 1.76 3.87 19.73; Ir 0.51 6.29 19.89; O 2.31 9.70 20.40; O 0.58 12.30 20.64; O 3.96 14.74 20.65; O 2.14 2.07 20.65; O 4.16 7.28 20.71; O 0.37 4.59 20.76; O 1.55 7.18 21.32; O 5.03 9.82 21.39"}}, "polarised_downwards": {"outcome": "It stays polar, with 83% of the bulk's polarisation across its middle.", "between_the_outermost_cation_planes_A": 17.68, "barriers_at_the_bottom_and_top_eV": {"HSE06's edges on r²SCAN+rVV10's line-up": {"for_electrons": [1.92, 2.81], "for_holes": [3.81, 2.93]}, "r²SCAN+rVV10": {"for_electrons": [1.5, 2.38], "for_holes": [3.08, 2.19]}, "PBEsol": {"for_electrons": [1.16, 2.03], "for_holes": [2.85, 1.98]}, "LDA": {"for_electrons": [1.1, 1.97], "for_holes": [2.85, 1.99]}, "RPBE": {"for_electrons": [1.26, 2.11], "for_holes": [2.87, 2.01]}, "TASK": {"for_electrons": [1.93, 2.83], "for_holes": [3.38, 2.48]}, "PBEsol_on_a_finer_k-mesh": {"for_electrons": [1.15, 2.03], "for_holes": [2.86, 1.98]}, "r²SCAN+rVV10_with_spin": {"for_electrons": [1.49, 2.37], "for_holes": [3.09, 2.21]}}, "upward_field_in_the_film_MV_per_cm": {"r²SCAN+rVV10": 5.0, "PBEsol": 4.9, "LDA": 4.9, "RPBE": 4.8, "TASK": 5.1}, "r²SCAN+rVV10_in_the_middle": {"upward_polarisation_of_its_structure_at_no_field_uC_per_cm2": -45.5, "upward_displacement_field_uC_per_cm2": -43.2, "strain_across_the_film_percent": 0.3}, "r²SCAN+rVV10_cation_planes_from_the_bottom": {"height_A": [0.0, 2.46, 5.02, 7.55, 10.09, 12.62, 15.16, 17.68], "cations'_offset_above_their_layer's_anions_A": [null, -0.23, -0.24, -0.25, -0.25, -0.25, -0.24, null], "that_offset_in_the_bulk_A": [-0.29, -0.29, -0.29, -0.29, -0.29, -0.29, -0.29, -0.29], "states_at_the_Fermi_level_per_eV_and_cation": [0.043, 0.0026, 0.00016, 1.4e-05, 2.1e-05, 0.0003, 0.0043, 0.073], "nearest_phase_of_each_pair_of_neighbouring_layers": ["polar downwards, but distorted", "polar downwards", "polar downwards", "polar downwards", "polar downwards", "polar downwards", "polar downwards"], "cations'_mean_Bader_charge_e": [2.62, 2.66, 2.67, 2.67, 2.67, 2.67, 2.67, 2.53]}, "r²SCAN+rVV10_interfaces": {"bottom": {"outermost_cations_to_the_electrode's_first_plane_A": 1.49, "that_plane's_buckling_A": 0.51, "outermost_non-metals'_heights_beyond_those_cations_A": {"O": [0.75, 0.76, 0.84, 0.95, 0.99, 1.22]}, "contacts_from_the_film_to_the_electrode": [{"pair": "O–Ir", "per_nm2": 7.6, "shortest_and_mean_A": [1.91, 2.03]}, {"pair": "Hf–O", "per_nm2": 5.0, "shortest_and_mean_A": [2.02, 2.11]}, {"pair": "Zr–O", "per_nm2": 6.3, "shortest_and_mean_A": [2.02, 2.18]}, {"pair": "Hf–Ir", "per_nm2": 6.3, "shortest_and_mean_A": [2.67, 3.23]}, {"pair": "Zr–Ir", "per_nm2": 7.6, "shortest_and_mean_A": [2.91, 3.22]}], "the_film_is_reconstructed_here": "Its atoms under the outermost cations lie up to 0.7 Å from the bulk's sites.", "Bader_charge_of_the_electrode's_nearer_half_e_per_nm2": -2.45, "outermost_non-metals'_mean_Bader_charges_e": {"O": -1.15}, "search": "PET-MAD relaxed 192 structures, and DFT tried 4. In J/m² over the chosen one they had 0.00, 0.01, 0.07, 0.22 in r²SCAN+rVV10, roughly, and 0.00, 0.00, 0.04, 0.33 on PET-MAD."}, "top": {"outermost_cations_to_the_electrode's_first_plane_A": 1.33, "that_plane's_buckling_A": 0.45, "contacts_from_the_film_to_the_electrode": [{"pair": "Hf–O", "per_nm2": 7.6, "shortest_and_mean_A": [2.01, 2.19]}, {"pair": "Zr–O", "per_nm2": 6.3, "shortest_and_mean_A": [2.06, 2.12]}, {"pair": "Zr–Ir", "per_nm2": 7.6, "shortest_and_mean_A": [2.7, 3.14]}, {"pair": "Hf–Ir", "per_nm2": 6.3, "shortest_and_mean_A": [2.74, 3.06]}], "Bader_charge_of_the_electrode's_nearer_half_e_per_nm2": -7.38, "search": "PET-MAD relaxed 192 structures, and DFT tried 4. In J/m² over the chosen one they had 0.00, 0.12, 0.06, 0.15 in r²SCAN+rVV10, roughly, and 0.00, 0.12, 0.18, 0.19 on PET-MAD."}}, "r²SCAN+rVV10_structure": {"formula": "Hf24Zr24O150Ir30", "cell_A": [[5.245, 0.0, 0.0], [0.005, 15.105, 0.0], [-0.074, 3.944, 32.216]], "only_these_atoms_are_printed": "those from 0.7 Å inside the outermost cations' planes to 3.7 Å outside", "atoms_x_y_z_A": "O 0.50 5.06 -3.48; O 3.97 7.52 -3.47; O 2.21 2.58 -3.47; O 3.96 0.02 -3.42; O 0.42 12.60 -3.39; O 2.27 10.11 -3.32; Ir 0.60 3.30 -2.62; Ir 4.16 5.77 -2.61; Ir 2.36 0.81 -2.60; Ir 4.05 13.38 -2.51; Ir 0.62 10.86 -2.49; Ir 2.46 8.29 -2.47; O 0.70 1.47 -1.74; O 2.37 14.14 -1.62; O 2.57 6.45 -1.59; O 4.16 4.03 -1.41; O 4.24 11.60 -1.34; O 1.04 9.22 -1.23; O 0.01 6.50 -1.22; O 3.35 1.58 -0.99; O 1.57 11.76 -0.95; O 3.62 8.79 -0.84; O 1.36 3.80 -0.76; O 4.75 14.25 -0.75; Hf 5.08 2.46 -0.20; Zr 2.76 5.07 -0.13; Zr 2.67 10.35 -0.06; Hf 0.07 7.89 0.06; Zr 2.94 15.05 0.12; Hf 0.10 12.61 0.20; O 1.79 9.23 17.02; Hf 0.23 0.11 17.56; Zr 2.67 12.47 17.60; Zr 2.92 2.72 17.65; Hf 0.05 10.25 17.74; Hf 0.21 5.19 17.77; Zr 2.89 7.62 17.78; O 1.28 11.49 18.77; O 4.46 6.62 18.79; O 1.79 6.32 19.03; O 3.85 11.33 19.10; O 3.80 3.90 19.14; O 0.43 1.23 19.22; Ir 3.94 9.49 20.00; Ir 2.07 4.56 20.03; Ir 4.00 2.03 20.10; Ir 0.38 7.34 20.19; Ir 0.63 14.49 20.22; Ir 2.30 12.25 20.27; O 4.07 0.28 20.88; O 2.35 2.85 20.92; O 0.60 5.38 21.00; O 2.39 10.36 21.01; O 0.64 12.82 21.05; O 4.07 7.94 21.08"}}, "notes_on_the_results": {"doubts": ["With the film polarised upwards, it didn't keep its starting state throughout. Its middle stays polar on the whole, but some of its inner layers became tetragonal or distorted.", "With the film polarised upwards, the top electrode's plane 1, counted from the film, rearranged, with atoms 0.9 Å (rms) from its crystal's sites.", "With the film polarised downwards, the top electrode's plane 1, counted from the film, rearranged, with atoms 1.2 Å (rms) from its crystal's sites."]}, "run_times": ["r²SCAN+rVV10 relaxation of the film's bulk crystal in VASP (12 atoms): 974 s on 32 vCPUs (AMD EPYC).", "r²SCAN+rVV10, PBEsol, LDA, RPBE, TASK band edges of the film's bulk crystal in VASP (12 atoms): 110 s on 32 vCPUs (AMD EPYC).", "HSE06 band edges of the film's bulk crystal in VASP (12 atoms): 2,856 s on 32 vCPUs (AMD EPYC).", "r²SCAN+rVV10 Berry phases and PBEsol optical permittivity of the film's bulk crystal in VASP (12 atoms): 1,084 s on 32 vCPUs (AMD EPYC).", "r²SCAN+rVV10 relaxation of an electrode's bulk crystal in VASP (6 atoms): 997 s on 16 vCPUs (AMD EPYC).", "r²SCAN+rVV10 relaxation and single points of a molecule in VASP (2 atoms): 313 s on 16 vCPUs (AMD EPYC).", "search for an interface's structure with the learned potential PET-MAD, 4 runs (156 to 162 atoms): 882 to 1,200 s each on 32 vCPUs (AMD EPYC).", "first relaxation of a capacitor with the learned potential PET-MAD, 18 runs (192 to 234 atoms): 18 to 137 s each on 8 vCPUs (AMD EPYC, Intel Xeon).", "r²SCAN+rVV10 relaxation of a capacitor in VASP, with steps from PET-MAD, 21 runs (192 to 234 atoms): 1,757 to 12,214 s each on 32 vCPUs (AMD EPYC, Intel Xeon).", "r²SCAN+rVV10 single point of a capacitor in VASP, with Bader charges by critic2, 3 runs (228 to 234 atoms): 1,632 to 4,107 s each on 32 vCPUs (AMD EPYC, Intel Xeon).", "PBEsol, LDA, RPBE single points of a capacitor in VASP, 3 runs (228 to 234 atoms): 1,470 to 2,616 s each on 32 vCPUs (AMD EPYC, Intel Xeon).", "PBEsol single point of a capacitor in VASP, 3 runs (228 to 234 atoms): 1,461 to 2,792 s each on 32 vCPUs (AMD EPYC, Intel Xeon).", "r²SCAN+rVV10 single point of a capacitor with spin in VASP, 3 runs (228 to 234 atoms): 3,053 to 3,452 s each on 32 vCPUs (AMD EPYC).", "TASK single point of a capacitor in VASP, 3 runs (228 to 234 atoms): 1,598 to 2,226 s each on 32 vCPUs (AMD EPYC).", "r²SCAN+rVV10 band edges and Berry phase of a crystal that repeats the film's middle in VASP, 3 runs (12 atoms): 81 to 101 s each on 32 vCPUs (AMD EPYC).", "tighter r²SCAN+rVV10 single point of a capacitor with spin in VASP, 2 runs (228 to 234 atoms): 6,392 to 7,747 s each on 32 vCPUs (AMD EPYC, Intel Xeon)."]}